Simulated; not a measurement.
{"formula": "BaCaCoO4", "space_group": "P2_1/m", "property": "dielectric response", "method": {"name": "r²SCAN+U (U = 2.3 eV on Co) finite displacements for the vibrations and the Born charges, by forces and Berry phases, and HSE06 perturbation theory for the electronic permittivity, at 0 K, in its magnetic order and averaged over that order's domains", "program": "dft", "known_error": "In our tests of this method on magnetic insulators in which HSE06 gave a value, most of them with a U, the electronic permittivity was typically 5% from the measured one (12 crystals, whose mean errors reached 10%), and the static one typically 7% (15, many measured at room temperature, whose mean errors reached 21%)."}, "notes": ["Perturbation theory here doesn't take r²SCAN with spin, so the electronic permittivity is HSE06's, on the same structure.", "The indices and the reflectance, at normal incidence, hold well below the gap and above the vibrations, and the polarisability is by Clausius and Mossotti's relation. A single permittivity is a mean over directions, and the single index and the reflectance follow from the mean electronic permittivity. The principal indices are listed lowest first, and the birefringence is their spread.", "Tensors have x along a and y in the plane of a and b, and a Born tensor is that of the atom at its site's listed position, with a row for each direction of the field. An element's sites are numbered in the structure's order.", "The listed frequencies are harmonic, at Γ and transverse, with each degenerate set given once, and a negative one is imaginary. Stability away from Γ wasn't calculated.", "The remaining notes are on the crystal's structure and ground state.", "In our tests on oxides, the gap in r²SCAN with a U missed measured ones by 0.5 eV on average, and was about as often too wide as too narrow.", "r²SCAN+U can choose the wrong magnetic order, or give one to a crystal that really has none."], "structure": {"cell": {"a": 5.673, "b": 5.771, "c": 7.158, "beta": 108.22}, "sites": [["Ba", "2e", 0.2196, 0.25, 0.4317], ["Ca", "2e", 0.3014, 0.25, 0.9589], ["Co", "2e", 0.7483, 0.25, 0.8246], ["O", "2e", 0.9388, 0.25, 0.6661], ["O", "2e", 0.9458, 0.25, 0.0687], ["O", "4f", 0.4675, 0.5115, 0.219]], "relaxed_in": "r²SCAN+U (U = 2.3 eV on Co)", "starting_structure": "a calculated one from the Alexandria database"}, "values": {"static_permittivity": null, "electronic_permittivity": 3.76, "ionic_permittivity": null, "refractive_index": 1.94, "principal_refractive_indices": [1.894, 1.948, 1.974], "birefringence": 0.081, "reflectance_below_the_gap": 0.102, "electronic_polarisability_Å3_per_formula_unit": 12.7, "static_permittivity_tensor": null, "electronic_permittivity_tensor": [[3.83, 0, 0.05], [0, 3.59, 0], [0.05, 0, 3.86]], "born_charges_e": [{"site": "Ba", "mean": 2.93, "tensor": [[2.42, 0, 0.31], [0, 2.46, 0], [-0.14, 0, 3.93]]}, {"site": "Ca", "mean": 2.23, "tensor": [[2.78, 0, -0.68], [0, 2.25, 0], [-0.03, 0, 1.65]]}, {"site": "Co", "mean": 2.08, "tensor": [[2.35, 0, 0.11], [0, 2.05, 0], [0.26, 0, 1.84]]}, {"site": "O1", "mean": -1.87, "tensor": [[-2.41, 0, 0.69], [0, -1.27, 0], [0.98, 0, -1.93]]}, {"site": "O2", "mean": -1.7, "tensor": [[-1.42, 0, -0.53], [0, -1.17, 0], [-0.79, 0, -2.52]]}, {"site": "O3", "mean": -1.83, "tensor": [[-1.86, 0.23, 0.05], [0.27, -2.16, -0.04], [-0.14, 0.04, -1.48]]}], "infrared_active_frequencies_cm-1": [-41, 78, 92, 165, 170, 202, 221, 233, 256, 260, 284, 313, 334, 418, 599, 650, 674, 744], "permittivity_that_each_adds": null, "other_optical_frequencies_cm-1": [82, 83, 102, 110, 137, 139, 175, 178, 190, 233, 244, 268, 298, 313, 325, 361, 390, 604, 653, 675, 727], "highest_polar_longitudinal_frequency_cm-1": 782}, "ground_state": {"method": "r²SCAN+U", "program": "dft", "energy_above_hull_meV_per_atom": 99, "magnetic_order": "antiferromagnetic"}, "notes_on_the_results": {"notes": ["The static permittivity is too unsure to count as a result. A vibration at Γ is imaginary, at 41i cm⁻¹, so in r²SCAN+U the crystal would distort, unless zero-point motion or heat holds it. The ions' response holds only at a minimum. Moving the atoms along the vibration at 41i cm⁻¹ would lower the space group to P2_1. From the electrons and the real vibrations alone, the static permittivity would be 14.1 along b, and from 10.8 to 11.5 in the plane of a and c, with a mean of 12.1. That leaves out a polar vibration that came out imaginary or at zero, so a real crystal's value may be far higher for a field along that vibration's dipole.", "The lowest optical vibration's kinetic energy is 64% O and 34% Ca, and the highest one's 89% O and 10% Co.", "By site, the lowest vibration's kinetic energy is 53% O2, 34% Ca and 11% O3.", "The structure's symmetry forbids piezoelectricity.", "For comparison, the crystal was relaxed again and calculated wholly in PBEsol, with a U of 3.32 eV on Co. Its volume there is 2.8% smaller. Its gap on the k-mesh is then 1.20 eV. That gives a mean electronic permittivity of 4.76 and no firm static one, with the lowest vibration at 27i cm⁻¹. That relaxation, and any run in PBEsol with phonons or Berry phases, count in this record's times, but not in its values."]}, "run_times": {"this_property": ["r²SCAN+U finite-difference Γ-point phonons with their ground state (28 atoms, 40 k-points, spin-polarised): 16 min on 16 vCPUs (AMD EPYC).", "r²SCAN+U single point with Berry-phase polarisation, 43 runs (28 atoms, 4×4×4 k-mesh, spin-polarised): 22 s to 2.1 min each on 16 vCPUs, summing to 37 min.", "HSE06 single point (28 atoms, 12 k-points, spin-polarised): 48 s on 16 vCPUs (AMD EPYC).", "HSE06 DFPT permittivity and Born charges with their ground state (28 atoms, 12 k-points, further k-points of its own for the field's response, spin-polarised): 20 min on 32 vCPUs (Intel Xeon).", "PBEsol+U single point, 2 runs (28 atoms, spin-polarised): 11 s (24 k-points) and 21 s (96 k-points) on 16 vCPUs (AMD EPYC).", "PBEsol+U relaxation (28 atoms, 24 k-points, spin-polarised, 8 steps): 21 s on 16 vCPUs (AMD EPYC).", "PBEsol+U single point with band energies, 2 runs (28 atoms, 96 k-points, spin-polarised): 37 s (bands at 104 k-points) and 47 s (bands at 46 k-points) on 16 vCPUs (AMD EPYC).", "PBEsol+U DFPT Γ-point phonons, permittivity and Born charges with their ground state (28 atoms, 60 k-points, further k-points of its own for the field's response, spin-polarised): 3.9 min on 16 vCPUs (AMD EPYC).", "PBEsol+U DFPT Γ-point phonons with their ground state (28 atoms, 210 k-points, spin-polarised): 30 min on 16 vCPUs (Intel Xeon).", "Together these used 35 vCPU-hours."]}}